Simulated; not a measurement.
{"formula": "Rh4PdIn5", "space_group": "P4/mmm", "property": "relaxed structure and formation energy", "method": {"name": "r²SCAN", "program": "dft", "known_error": "On alloys and other crystals with few anions or none in our tests, it missed measured formation enthalpies by 0.05 eV per atom and volumes by 1.5% on average. Its competing phases and elements may have used any of our builds. Put on one zero, their energies agreed within 0.13 meV per atom in nine of ten, but about one magnetic run in fifty ended in another state."}, "notes": ["A learned potential took the relaxation's first steps, and DFT finished it. No distortion of lower symmetry was looked for, except any that an order of spins or orbitals brings, so the crystal may be unstable against one.", "The hull is built from a list of measured and predicted phases of these elements, in the same method. Most of those were relaxed by a learned potential and then loosely by DFT, which in a few left the potential's cell as it was.", "In our tests the cohesive energies of 22 transition metals missed by 0.4 eV per atom on average, and a compound carries its elements' errors in proportion.", "The states at the Fermi level are averaged over about 0.1 eV.", "A label such as Rh1 counts that element's sites, in the structure's order.", "The formation energy is relative to fcc Rh, fcc Pd (ferromagnetic in r²SCAN, unlike the real metal; the moments lower that metal by about 10 meV per Pd atom) and tetragonal In.", "Our list of phases has no other structure of this formula, so none was compared."], "structure": {"cell": {"a": 3.154, "c": 16.735}, "sites": [["Rh", "2g", 0, 0, 0.2039], ["Rh", "2g", 0, 0, 0.4016], ["Pd", "1a", 0, 0, 0], ["In", "1d", 0.5, 0.5, 0.5], ["In", "2h", 0.5, 0.5, 0.1039], ["In", "2h", 0.5, 0.5, 0.3024]], "relaxed_in": "r²SCAN", "before_relaxation": {"source": "a calculated one from the Alexandria database", "space_group": "P4/mmm", "cell": {"a": 3.176, "c": 16.986}, "sites": [["Rh", "2g", 0, 0, 0.2037], ["Rh", "2g", 0, 0, 0.4015], ["Pd", "1a", 0, 0, 0], ["In", "1d", 0.5, 0.5, 0.5], ["In", "2h", 0.5, 0.5, 0.1039], ["In", "2h", 0.5, 0.5, 0.3024]]}}, "values": {"formation_energy_eV_per_atom": -0.525, "energy_above_hull_meV_per_atom": 2, "cohesive_energy_eV_per_atom": 4.31, "band_gap_eV": 0.0, "states_at_fermi_level_per_eV_per_atom": 0.38, "unenhanced_sommerfeld_coefficient_mJ_per_K2_per_mol_of_atoms": 0.88, "density_g_per_cm3": 10.9, "volume_Å3_per_atom": 16.64, "magnetic_order": "none", "dimensions_of_bonding": 3, "is_polar": false, "nearest_neighbours_Å": {"Rh–In": 2.77, "Pd–In": 2.83}, "neighbours": {"Rh1": "8 In (4 at 2.77 and 4 at 2.79 Å) and 4 Rh at 3.15 Å", "Rh2": "8 In (4 at 2.77 and 4 at 2.78 Å) and 4 Rh at 3.15 Å", "Pd": "8 In at 2.83 Å and 4 Pd at 3.15 Å", "In1": "8 Rh at 2.77 Å and 4 In at 3.15 Å", "In2": "4 Rh at 2.79 Å, 4 Pd at 2.83 Å and 4 In at 3.15 Å", "In3": "8 Rh (4 at 2.77 and 4 at 2.78 Å) and 4 In at 3.15 Å"}, "shortest_distances_of_other_pairs_Å": {"Rh–Pd": 3.41}, "lowest_mixture_of_other_formulas": [{"formula": "RhIn", "space_group": "Pm-3m", "share_of_atoms": 0.8, "formation_energy_eV_per_atom": -0.515, "structure_is_from": "the Materials Project"}, {"formula": "Pd13In9", "space_group": "P-3m1", "share_of_atoms": 0.105, "formation_energy_eV_per_atom": -0.588, "structure_is_by_analogy": true}, {"formula": "Pd2In3", "space_group": "P-3m1", "share_of_atoms": 0.095, "formation_energy_eV_per_atom": -0.556, "structure_is_from": "the Materials Project"}], "energy_above_that_mixture_meV_per_atom": 2}, "notes_on_the_results": {"notes": ["The relaxed crystal is itself among the listed phases, one from Alexandria.", "No lower state came from starting with parallel or opposed spins."]}, "run_times": {"relaxation_and_ground_state": ["The learned potential PET-MAD, first guess at the structure, which DFT may not use (10 atoms): 15 s on 4 vCPUs (AMD EPYC).", "r²SCAN single point, 7 runs (10 atoms): from 11 s (256 k-points, light settings) to 21 s (256 k-points, spin-polarised, light settings) on 4 vCPUs (AMD EPYC), summing to 2.0 min.", "r²SCAN single point, 4 runs (20 atoms, 128 k-points, spin-polarised, light settings): 12 to 18 s each on 16 vCPUs (AMD EPYC), summing to 59 s.", "r²SCAN relaxation (10 atoms, 256 k-points, 6 steps): 12 s on 16 vCPUs (AMD EPYC).", "r²SCAN single point with band energies (10 atoms, 324 k-points, bands at 162 k-points): 12 s on 16 vCPUs (AMD EPYC).", "Together these used 31 vCPU-minutes."]}}